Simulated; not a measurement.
{"formula": "Cu2C5NH4SCl", "space_group": "Pc", "property": "refractive index and optical absorption", "method": {"name": "r²SCAN by independent particles, moved to HSE06's gap, without excitons, local fields, phonons or spin–orbit coupling", "program": "dft", "known_error": "In our tests on 54 crystals with direct gaps over 1.2 eV, it missed the refractive index measured below the gap by 3% on average, while Abbe numbers were about a quarter too high, and absorption near the edge was often only half the measured."}, "notes": ["Local fields, which are strong in a molecule or a molecular ion, would lower the index most along its bonds, and can halve the birefringence.", "The onsets share the error of HSE06's gap. In our tests on 80 compounds of Cu or Ag, HSE06 missed the measured gap by 0.35 eV on average, and was usually too narrow.", "Coordinates of k are in the reciprocal axes of the conventional cell.", "The remaining notes are on the crystal's structure and ground state.", "r²SCAN binds monovalent Cu in halides too weakly against divalent Cu and the metal, by 0.3 to 0.5 eV for each Cu atom in our tests against measurement. So it makes the real CuCl, CuBr and CuI unstable, and halides with less Cu too stable.", "r²SCAN puts Cu's and Ag's filled d levels too high, so such a compound's gap is typically 0.6 to 1.1 eV too narrow, and can close."], "structure": {"cell": {"a": 3.882, "b": 7.864, "c": 11.383, "beta": 93.38}, "sites": [["N", "2a", 0, 0.2399, 0], ["H", "2a", 0.1807, 0.3729, 0.3918], ["H", "2a", 0.217, 0.3178, 0.8479], ["H", "2a", 0.7166, 0.4919, 0.2127], ["H", "2a", 0.7776, 0.1915, 0.1576], ["Cu", "2a", 0.0265, 0.0065, 0.468], ["Cu", "2a", 0.4407, 0.1248, 0.6734], ["C", "2a", 0.0864, 0.466, 0.4523], ["C", "2a", 0.1075, 0.3621, 0.9281], ["C", "2a", 0.83, 0.4592, 0.131], ["C", "2a", 0.8628, 0.2908, 0.1001], ["C", "2a", 0.9465, 0.4146, 0.5568], ["S", "2a", 0.9274, 0.199, 0.6001], ["Cl", "2a", 0.4499, 0.0492, 0.3305]], "relaxed_in": "r²SCAN", "starting_structure": "a measured one from the Crystallography Open Database"}, "values": {"refractive_index_at_long_wavelengths": 2.04, "electronic_permittivity": 4.16, "refractive_index_at_589_nm": 2.16, "refractive_index_at_589_nm_by_polarisation": {"at 35° from a": 1.93, "at 32° from c": 2.13, "along b": 2.4}, "birefringence_at_long_wavelengths": 0.36, "birefringence_at_589_nm": 0.468, "abbe_number": 8.9, "onset_of_direct_absorption_at_1_per_μm_eV": 3.02, "onset_above_band_gap_eV": 0.43, "onset_of_direct_absorption_at_10_per_μm_eV": 3.1, "direct_absorption_at_589_nm_per_μm": 0, "efficiency_of_an_ideal_solar_cell_0.5_μm_thick_by_direct_absorption_percent": 3.6}, "ground_state": {"method": "r²SCAN", "program": "dft", "energy_above_hull_meV_per_atom": 238, "magnetic_order": "none"}, "notes_on_the_results": {"notes": ["Every transition is moved up by 1.01 eV, which makes the least direct gap 3.02 eV, as in HSE06. The band gap in HSE06 is 2.60 eV, and without phonons nothing is absorbed between the two.", "The transition across r²SCAN's least direct gap, at a point near k = (0, 0.4, 0), is weak: its Kane energy 2|p|²/m is 0.24 eV, as a mean over polarisations. The first transition at that point whose mean Kane energy is 1 eV or more lies 1.39 eV higher. But absorption is strong just above that gap, so the transition across the least direct gap doesn't describe the edge.", "The polarisations' onsets lie close together: their spread, from where one reaches 1 per μm to where all do, is 0.04 eV.", "Up to 10 eV, the mean ε₂, smoothed, has peaks of 3.5 at 3.4 eV, 2.6 at 5.2 eV, 6.1 at 6.5 eV and 3.5 at 9.6 eV.", "Sunlight (AM1.5G) offers 5.1 mA/cm² above the band gap of 2.60 eV, of which a film 500 nm thick on a mirror, with no reflection at its front, absorbs 1.7 by direct transitions. With only the radiative loss of a perfect absorber with that gap, a film's efficiency would be 3.6%. With so indirect a gap a real film also absorbs with a phonon's help, as silicon does, and could be far more efficient."]}, "run_times": {"this_property": ["HSE06 single point with band energies (28 atoms, 24 k-points, bands at 7 k-points): 57 s on 16 vCPUs (AMD EPYC).", "r²SCAN single point with independent-particle optics, 2 runs (28 atoms, 48 k-points): 63 s (1 k-point for the optics, 39 empty bands) and 11 min (78 empty bands) on 4 vCPUs (AMD EPYC).", "Together these used 65 vCPU-minutes."]}}